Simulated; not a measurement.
{"material": "β-Al₁.₂₅In₀.₂₅Ga₀.₅O₃/β-In₀.₂₅Ga₁.₇₅O₃ on β-In₀.₂₅Ga₁.₇₅O₃(010)", "family": "junctions of β-Ga₂O₃'s alloys", "design": {"substrate": "beta-In0.25Ga1.75O3", "face": "010", "first": "beta-Al1.25In0.25Ga0.5O3", "second": "beta-In0.25Ga1.75O3"}, "junction": "β-Al₁.₂₅In₀.₂₅Ga₀.₅O₃/β-In₀.₂₅Ga₁.₇₅O₃ on β-In₀.₂₅Ga₁.₇₅O₃(010)", "structure": "β-gallia", "substrate": "β-In₀.₂₅Ga₁.₇₅O₃", "face": "(010)", "method": {"program": "dft", "version": "0.2.0 for most permittivities and relaxations of superlattices", "settings": "PAW at 520 eV. Each layer is relaxed in r²SCAN as a strained bulk crystal. Its band edges are those of a dielectric-dependent hybrid, which is PBE0 with its share of exact exchange set once to the inverse of the layer's electronic permittivity in r²SCAN. r²SCAN adds the shifts from a finer k-mesh and from spin–orbit coupling. The potentials at the atoms of an r²SCAN superlattice line up the two layers, whose middles are held while the interfaces relax, and the barriers are the mean of its two interfaces'."}, "check_against_measurements": {"summary": "The barrier for electrons was compared with 10 measured junctions of β-(Al,Ga)₂O₃ on β-Ga₂O₃ (Bhuiyan et al., 2020, 2021 and 2023; Wakabayashi et al., 2018), each a valence offset from photoemission plus measured gaps, with up to 52% Al, which was rounded to eighths. Its mean error was 0.07 eV in a value and 0.12 eV in a change between two junctions, but nine of the ten come from one laboratory and are uncertain by 0.15 to 0.2 eV, and four are on (100), which isn't offered here since its calculated value depends by up to 0.2 eV on where the alloy's cell is cut. The barrier for holes, on which the type of alignment rests, failed its check, and the face's effect, alloys with In or more Al, other substrates and the gaps are unchecked.", "properties": {"barrier for electrons": {"bar": "met", "least_change_taken_as_resolved": "0.2 eV"}}, "failed": {"barrier for holes": "an error in a change of 0.133 eV, against a bar of 0.06 and 0.125 for predicting no change"}}, "warnings": "An alloy is one small ordered cell, the interfaces are undoped, and the atoms don't vibrate. Whether a layer could be grown, or would relax its strain, separate or take another structure, is untested.", "definitions": "The barrier for electrons is the second layer's conduction edge less the first's, and that for holes is the first's valence edge less the second's. Of the four methods, the last is the result, and the only one that the check against measurements speaks of. The substrate only sets the lattice in the plane. Strain is positive under tension, against a lattice that in an alloy is interpolated linearly between calculated ones.", "barriers_from_the_first_layer_into_the_second_eV": {"r²SCAN": {"electrons": -0.859, "holes": 0.21}, "HSE06": {"electrons": -0.783, "holes": 0.179}, "dielectric-dependent hybrid": {"electrons": -0.925, "holes": -0.089}, "that hybrid with spin–orbit coupling": {"electrons": -0.925, "holes": -0.089}}, "calculated_alignment": "between straddling and staggered, as one barrier is under 0.1 eV", "layers": [{"material": "β-Al₁.₂₅In₀.₂₅Ga₀.₅O₃", "is_an_ordered_model_of_an_alloy": true, "strains_along_the_cell_vectors_in_the_plane_percent": [2.05, 2.29], "principal_strains_in_the_plane_percent": [2.02, 2.39], "strain_along_the_growth_percent": -1.22, "mean_bonds_A": {"In–O": 2.147, "Al–O": 1.967, "Al–O in tetrahedra": 1.797, "Ga–O in tetrahedra": 1.85}, "electronic_permittivity_r2scan": 3.33, "share_of_exact_exchange": 0.3, "orbitals_of_the_edges_r2scan": {"valence": {"O 2p": 0.979, "Al 3p": 0.012}, "conduction": {"O 2s": 0.269, "O 2p": 0.115, "In 5s": 0.193, "In 5p": 0.005, "Al 3s": 0.154, "Al 3p": 0.016, "Ga 4s": 0.241, "Ga 4p": 0.006}}, "gap_eV": {"r²SCAN": 3.43, "HSE06": 4.517, "dielectric-dependent hybrid": 5.76, "that hybrid with spin–orbit coupling": 5.761}, "structure_before_relaxing_A": {"symbols": ["O", "O", "O", "O", "O", "O", "O", "O", "O", "O", "O", "O", "In", "Al", "Al", "Al", "Al", "Al", "Ga", "Ga"], "cell": [[5.861, 0.0, 0.0], [-2.865968, 12.101253, 0.0], [0.0, 0.0, 2.965908]], "positions": [[0.171825, 1.996707, 0.0], [2.803931, 2.093517, 0.0], [0.084757, 6.002222, 0.0], [2.910275, 6.099032, 0.0], [0.191102, 10.007736, 0.0], [2.823207, 10.104546, 0.0], [4.343259, 0.048405, 1.482954], [1.624086, 3.95711, 1.482954], [4.256191, 4.05392, 1.482954], [-1.261159, 8.047333, 1.482954], [1.370947, 8.144143, 1.482954], [-1.348227, 12.052848, 1.482954], [3.046217, 4.114426, 0.0], [-0.051185, 7.986827, 0.0], [1.381799, 1.9362, 1.482954], [1.613233, 10.165053, 1.482954], [4.401558, 1.089113, 0.0], [-1.406526, 11.01214, 0.0], [0.026458, 4.961514, 1.482954], [2.968574, 7.139739, 1.482954]]}, "structure_after_relaxing_A": {"symbols": ["O", "O", "O", "O", "O", "O", "O", "O", "O", "O", "O", "O", "In", "Al", "Al", "Al", "Al", "Al", "Ga", "Ga"], "cell": [[5.861, 0.0, 0.0], [-2.865968, 12.101253, 0.0], [0.0, 0.0, 2.968199]], "positions": [[0.14236, 1.711672, -0.0], [2.75386, 1.874385, -0.0], [0.165615, 6.171721, -0.0], [2.956083, 6.279974, -0.0], [0.162337, 10.044749, -0.0], [2.785836, 10.201534, -0.0], [4.30668, 0.009154, 1.484099], [1.458165, 3.802219, 1.484099], [4.440133, 4.048594, 1.484099], [-1.152315, 8.11701, 1.484099], [1.380107, 8.297987, 1.484099], [-1.383895, 11.924493, 1.484099], [2.996675, 4.110219, -0.0], [0.027146, 8.091435, -0.0], [1.321115, 1.716824, 1.484099], [1.572524, 10.240302, 1.484099], [4.361544, 0.976429, 0.0], [-1.439904, 10.960583, 0.0], [0.072083, 5.078036, 1.484099], [3.024173, 7.35521, 1.484099]]}}, {"material": "β-In₀.₂₅Ga₁.₇₅O₃", "is_an_ordered_model_of_an_alloy": true, "strains_along_the_cell_vectors_in_the_plane_percent": [0.0, 0.0], "principal_strains_in_the_plane_percent": [0.0, 0.0], "strain_along_the_growth_percent": 0.03, "mean_bonds_A": {"In–O": 2.141, "Ga–O": 2.011, "Ga–O in tetrahedra": 1.848}, "electronic_permittivity_r2scan": 3.82, "share_of_exact_exchange": 0.262, "orbitals_of_the_edges_r2scan": {"valence": {"O 2p": 0.984, "Ga 3d": 0.011}, "conduction": {"O 2s": 0.308, "O 2p": 0.015, "In 5s": 0.106, "Ga 4s": 0.559, "Ga 4p": 0.011}}, "gap_eV": {"r²SCAN": 2.782, "HSE06": 3.912, "dielectric-dependent hybrid": 4.746, "that hybrid with spin–orbit coupling": 4.747}, "structure_before_relaxing_A": {"symbols": ["O", "O", "O", "O", "O", "O", "O", "O", "O", "O", "O", "O", "In", "Ga", "Ga", "Ga", "Ga", "Ga", "Ga", "Ga"], "cell": [[5.861, 0.0, 0.0], [-2.865968, 12.101253, 0.0], [0.0, 0.0, 3.086]], "positions": [[0.171825, 1.996707, 0.0], [2.803931, 2.093517, 0.0], [0.084757, 6.002222, 0.0], [2.910275, 6.099032, 0.0], [0.191102, 10.007736, 0.0], [2.823207, 10.104546, 0.0], [4.343259, 0.048405, 1.543], [1.624086, 3.95711, 1.543], [4.256191, 4.05392, 1.543], [-1.261159, 8.047333, 1.543], [1.370947, 8.144143, 1.543], [-1.348227, 12.052848, 1.543], [3.046217, 4.114426, 0.0], [-0.051185, 7.986827, 0.0], [1.381799, 1.9362, 1.543], [1.613233, 10.165053, 1.543], [4.401558, 1.089113, 0.0], [-1.406526, 11.01214, 0.0], [0.026458, 4.961514, 1.543], [2.968574, 7.139739, 1.543]]}, "structure_after_relaxing_A": {"symbols": ["O", "O", "O", "O", "O", "O", "O", "O", "O", "O", "O", "O", "In", "Ga", "Ga", "Ga", "Ga", "Ga", "Ga", "Ga"], "cell": [[5.861, 0.0, 0.0], [-2.865968, 12.101253, 0.0], [0.0, 0.0, 3.086981]], "positions": [[0.136097, 1.854593, 0.0], [2.745886, 1.959608, 0.0], [0.1395, 6.067991, 0.0], [2.956919, 6.281229, 0.0], [0.186594, 10.015025, 0.0], [2.810455, 10.108569, 0.0], [4.326819, 0.004316, 1.54349], [1.513977, 3.885846, 1.54349], [4.414574, 4.054143, 1.54349], [-1.205242, 8.082825, 1.54349], [1.381438, 8.207431, 1.54349], [-1.386282, 11.984936, 1.54349], [3.024133, 4.14363, 0.0], [-0.011925, 8.022356, 0.0], [1.319384, 1.822645, 1.54349], [1.597009, 10.188692, 1.54349], [4.357974, 1.011979, 0.0], [-1.42324, 10.978329, 0.0], [0.061855, 5.051211, 1.54349], [3.004398, 7.287177, 1.54349]]}}], "superlattice": {"thicknesses_A": {"β-Al₁.₂₅In₀.₂₅Ga₀.₅O₃": 10.4, "β-In₀.₂₅Ga₁.₇₅O₃": 10.8}, "atoms_held": [2, 5, 9, 12, 16, 19, 22, 25, 29, 32, 36, 39, 44, 47, 50, 53, 58, 61, 64, 67, 71, 74, 78, 81, 85, 88, 93, 96, 100, 103, 107, 110, 113, 116, 121, 124, 127, 130, 135, 138], "structure_before_relaxing_A": {"symbols": ["O", "O", "O", "O", "O", "O", "O", "O", "O", "O", "O", "O", "O", "O", "O", "O", "O", "O", "O", "O", "O", "O", "O", "O", "O", "O", "O", "O", "O", "O", "O", "O", "O", "O", "O", "O", "O", "O", "O", "O", "O", "O", "In", "In", "In", "In", "Al", "Al", "Al", "Al", "Al", "Al", "Al", "Al", "Al", "Al", "Al", "Al", "Al", "Al", "Al", "Al", "Al", "Ga", "Ga", "Ga", "Ga", "Ga", "Ga", "Ga", "O", "O", "O", "O", "O", "O", "O", "O", "O", "O", "O", "O", "O", "O", "O", "O", "O", "O", "O", "O", "O", "O", "O", "O", "O", "O", "O", "O", "O", "O", "O", "O", "O", "O", "O", "O", "O", "O", "O", "O", "O", "O", "In", "In", "In", "Ga", "Ga", "Ga", "Ga", "Ga", "Ga", "Ga", "Ga", "Ga", "Ga", "Ga", "Ga", "Ga", "Ga", "Ga", "Ga", "Ga", "Ga", "Ga", "Ga", "Ga", "Ga", "Ga", "Ga", "Ga"], "cell": [[5.861, 0.0, 0.0], [-2.865968, 12.101253, 0.0], [0.0, 0.0, 21.19313]], "positions": [[0.14236, 1.711672, 0.0], [0.14236, 1.711672, 2.968199], [0.14236, 1.711672, 5.936398], [0.14236, 1.711672, 8.904597], [2.75386, 1.874385, 2.968199], [2.75386, 1.874385, 5.936398], [2.75386, 1.874385, 8.904597], [0.165615, 6.171721, 0.0], [0.165615, 6.171721, 2.968199], [0.165615, 6.171721, 5.936398], [0.165615, 6.171721, 8.904597], [2.956083, 6.279974, 2.968199], [2.956083, 6.279974, 5.936398], [2.956083, 6.279974, 8.904597], [0.162337, 10.044749, 0.0], [0.162337, 10.044749, 2.968199], [0.162337, 10.044749, 5.936398], [0.162337, 10.044749, 8.904597], [2.785836, 10.201534, 2.968199], [2.785836, 10.201534, 5.936398], [2.785836, 10.201534, 8.904597], [4.30668, 0.009154, 1.484099], [4.30668, 0.009154, 4.452298], [4.30668, 0.009154, 7.420497], [1.458165, 3.802219, 1.484099], [1.458165, 3.802219, 4.452298], [1.458165, 3.802219, 7.420497], [1.458165, 3.802219, 10.388696], [4.440133, 4.048594, 1.484099], [4.440133, 4.048594, 4.452298], [4.440133, 4.048594, 7.420497], [-1.152315, 8.11701, 1.484099], [-1.152315, 8.11701, 4.452298], [-1.152315, 8.11701, 7.420497], [-1.152315, 8.11701, 10.388696], [1.380107, 8.297987, 1.484099], [1.380107, 8.297987, 4.452298], [1.380107, 8.297987, 7.420497], [-1.383895, 11.924493, 1.484099], [-1.383895, 11.924493, 4.452298], [-1.383895, 11.924493, 7.420497], [-1.383895, 11.924493, 10.388696], [2.996675, 4.110219, 0.0], [2.996675, 4.110219, 2.968199], [2.996675, 4.110219, 5.936398], [2.996675, 4.110219, 8.904597], [0.027146, 8.091435, 2.968199], [0.027146, 8.091435, 5.936398], [0.027146, 8.091435, 8.904597], [1.321115, 1.716824, 1.484099], [1.321115, 1.716824, 4.452298], [1.321115, 1.716824, 7.420497], [1.572524, 10.240302, 1.484099], [1.572524, 10.240302, 4.452298], [1.572524, 10.240302, 7.420497], [1.572524, 10.240302, 10.388696], [4.361544, 0.976429, 0.0], [4.361544, 0.976429, 2.968199], [4.361544, 0.976429, 5.936398], [4.361544, 0.976429, 8.904597], [-1.439904, 10.960583, 2.968199], [-1.439904, 10.960583, 5.936398], [-1.439904, 10.960583, 8.904597], [0.072083, 5.078036, 1.484099], [0.072083, 5.078036, 4.452298], [0.072083, 5.078036, 7.420497], [3.024173, 7.35521, 1.484099], [3.024173, 7.35521, 4.452298], [3.024173, 7.35521, 7.420497], [3.024173, 7.35521, 10.388696], [0.136097, 1.854593, 11.932187], [0.136097, 1.854593, 15.019168], [0.136097, 1.854593, 18.106149], [2.745886, 1.959608, 11.932187], [2.745886, 1.959608, 15.019168], [2.745886, 1.959608, 18.106149], [2.745886, 1.959608, 0.0], [0.1395, 6.067991, 11.932187], [0.1395, 6.067991, 15.019168], [0.1395, 6.067991, 18.106149], [2.956919, 6.281229, 11.932187], [2.956919, 6.281229, 15.019168], [2.956919, 6.281229, 18.106149], [2.956919, 6.281229, 0.0], [0.186594, 10.015025, 11.932187], [0.186594, 10.015025, 15.019168], [0.186594, 10.015025, 18.106149], [2.810455, 10.108569, 11.932187], [2.810455, 10.108569, 15.019168], [2.810455, 10.108569, 18.106149], [2.810455, 10.108569, 0.0], [4.326819, 0.004316, 10.388696], [4.326819, 0.004316, 13.475677], [4.326819, 0.004316, 16.562658], [4.326819, 0.004316, 19.649639], [1.513977, 3.885846, 13.475677], [1.513977, 3.885846, 16.562658], [1.513977, 3.885846, 19.649639], [4.414574, 4.054143, 10.388696], [4.414574, 4.054143, 13.475677], [4.414574, 4.054143, 16.562658], [4.414574, 4.054143, 19.649639], [-1.205242, 8.082825, 13.475677], [-1.205242, 8.082825, 16.562658], [-1.205242, 8.082825, 19.649639], [1.381438, 8.207431, 10.388696], [1.381438, 8.207431, 13.475677], [1.381438, 8.207431, 16.562658], [1.381438, 8.207431, 19.649639], [-1.386282, 11.984936, 13.475677], [-1.386282, 11.984936, 16.562658], [-1.386282, 11.984936, 19.649639], [3.024133, 4.14363, 11.932187], [3.024133, 4.14363, 15.019168], [3.024133, 4.14363, 18.106149], [-0.011925, 8.022356, 11.932187], [-0.011925, 8.022356, 15.019168], [-0.011925, 8.022356, 18.106149], [-0.011925, 8.022356, 0.0], [1.319384, 1.822645, 10.388696], [1.319384, 1.822645, 13.475677], [1.319384, 1.822645, 16.562658], [1.319384, 1.822645, 19.649639], [1.597009, 10.188692, 13.475677], [1.597009, 10.188692, 16.562658], [1.597009, 10.188692, 19.649639], [4.357974, 1.011979, 11.932187], [4.357974, 1.011979, 15.019168], [4.357974, 1.011979, 18.106149], [-1.42324, 10.978329, 11.932187], [-1.42324, 10.978329, 15.019168], [-1.42324, 10.978329, 18.106149], [-1.42324, 10.978329, 0.0], [0.061855, 5.051211, 10.388696], [0.061855, 5.051211, 13.475677], [0.061855, 5.051211, 16.562658], [0.061855, 5.051211, 19.649639], [3.004398, 7.287177, 13.475677], [3.004398, 7.287177, 16.562658], [3.004398, 7.287177, 19.649639]]}, "structure_after_relaxing_A": {"symbols": ["O", "O", "O", "O", "O", "O", "O", "O", "O", "O", "O", "O", "O", "O", "O", "O", "O", "O", "O", "O", "O", "O", "O", "O", "O", "O", "O", "O", "O", "O", "O", "O", "O", "O", "O", "O", "O", "O", "O", "O", "O", "O", "In", "In", "In", "In", "Al", "Al", "Al", "Al", "Al", "Al", "Al", "Al", "Al", "Al", "Al", "Al", "Al", "Al", "Al", "Al", "Al", "Ga", "Ga", "Ga", "Ga", "Ga", "Ga", "Ga", "O", "O", "O", "O", "O", "O", "O", "O", "O", "O", "O", "O", "O", "O", "O", "O", "O", "O", "O", "O", "O", "O", "O", "O", "O", "O", "O", "O", "O", "O", "O", "O", "O", "O", "O", "O", "O", "O", "O", "O", "O", "O", "In", "In", "In", "Ga", "Ga", "Ga", "Ga", "Ga", "Ga", "Ga", "Ga", "Ga", "Ga", "Ga", "Ga", "Ga", "Ga", "Ga", "Ga", "Ga", "Ga", "Ga", "Ga", "Ga", "Ga", "Ga", "Ga", "Ga"], "cell": [[5.861, 0.0, 0.0], [-2.865968, 12.101253, 0.0], [0.0, 0.0, 21.19313]], "positions": [[0.121169, 1.753037, 0.036114], [0.136008, 1.733831, 2.978539], [0.14236, 1.711672, 5.936398], [0.108173, 1.747688, 8.849953], [2.757479, 1.882446, 2.979213], [2.75386, 1.874385, 5.936398], [2.776108, 1.897128, 8.86124], [0.154395, 6.083629, -0.04905], [0.163449, 6.153137, 2.953728], [0.165615, 6.171721, 5.936398], [0.157751, 6.16332, 8.925903], [2.951515, 6.266924, 2.970814], [2.956083, 6.279974, 5.936398], [2.952394, 6.276157, 8.923585], [0.204425, 10.039227, 0.018437], [0.161148, 10.044195, 2.965946], [0.162337, 10.044749, 5.936398], [0.157128, 10.032104, 8.908116], [2.786597, 10.205327, 2.976838], [2.785836, 10.201534, 5.936398], [2.783981, 10.190961, 8.898369], [4.315597, 0.006532, 1.480624], [4.30668, 0.009154, 4.452298], [4.30221, -0.002305, 7.412991], [1.472547, 3.79595, 1.467101], [1.458165, 3.802219, 4.452298], [1.468356, 3.81141, 7.428703], [1.4907, 3.872382, 10.422771], [4.428993, 4.043838, 1.46406], [4.440133, 4.048594, 4.452298], [4.440457, 4.066409, 7.423969], [-1.180642, 8.101063, 1.526575], [-1.152315, 8.11701, 4.452298], [-1.152165, 8.108815, 7.421017], [-1.178071, 8.102181, 10.367874], [1.390186, 8.279949, 1.537066], [1.380107, 8.297987, 4.452298], [1.379628, 8.290359, 7.416796], [-1.379049, 11.980018, 1.536239], [-1.383895, 11.924493, 4.452298], [-1.384841, 11.924882, 7.421375], [-1.386513, 11.935241, 10.360317], [3.012663, 4.111561, -0.042536], [3.001483, 4.108611, 2.963599], [2.996675, 4.110219, 5.936398], [3.015758, 4.119491, 8.923052], [0.031938, 8.076752, 2.97643], [0.027146, 8.091435, 5.936398], [0.027287, 8.078957, 8.902839], [1.327044, 1.75474, 1.502288], [1.321115, 1.716824, 4.452298], [1.329863, 1.725834, 7.403349], [1.567148, 10.229251, 1.508819], [1.572524, 10.240302, 4.452298], [1.573898, 10.232328, 7.415946], [1.568695, 10.21273, 10.380197], [4.359156, 0.991048, 0.00515], [4.363696, 0.979099, 2.968083], [4.361544, 0.976429, 5.936398], [4.35359, 0.970858, 8.889386], [-1.439862, 10.958185, 2.976868], [-1.439904, 10.960583, 5.936398], [-1.44318, 10.945827, 8.896176], [0.073218, 5.046701, 1.475104], [0.072083, 5.078036, 4.452298], [0.080738, 5.080706, 7.42741], [3.00919, 7.327163, 1.472612], [3.024173, 7.35521, 4.452298], [3.024903, 7.344569, 7.431434], [3.008951, 7.33601, 10.423198], [0.126837, 1.815077, 11.929802], [0.136097, 1.854593, 15.019168], [0.133889, 1.840565, 18.109382], [2.735753, 1.944215, 11.933524], [2.745886, 1.959608, 15.019168], [2.740275, 1.948847, 18.103684], [2.777382, 1.899649, 0.027315], [0.149055, 6.097931, 11.958376], [0.1395, 6.067991, 15.019168], [0.141408, 6.075305, 18.097183], [2.959699, 6.298694, 11.943995], [2.956919, 6.281229, 15.019168], [2.956446, 6.271977, 18.097755], [2.958586, 6.27537, -0.038059], [0.20183, 10.035564, 11.8896], [0.186594, 10.015025, 15.019168], [0.191858, 10.02544, 18.105042], [2.767625, 10.133175, 11.871984], [2.810455, 10.108569, 15.019168], [2.803199, 10.120954, 18.11315], [2.780102, 10.131571, 0.038548], [4.31222, -0.017897, 10.362522], [4.319075, 0.000122, 13.478465], [4.326819, 0.004316, 16.562658], [4.329637, 0.043901, 19.698115], [1.506519, 3.881458, 13.481835], [1.513977, 3.885846, 16.562658], [1.49778, 3.855929, 19.638778], [4.432249, 4.054036, 10.43939], [4.414757, 4.055546, 13.481177], [4.414574, 4.054143, 16.562658], [4.419826, 4.033173, 19.625254], [-1.2096, 8.112045, 13.47383], [-1.205242, 8.082825, 16.562658], [-1.211946, 8.110794, 19.63728], [1.387943, 8.282671, 10.355325], [1.382354, 8.221317, 13.470799], [1.381438, 8.207431, 16.562658], [1.383782, 8.225421, 19.642214], [-1.395392, 11.96627, 13.465781], [-1.386282, 11.984936, 16.562658], [-1.384805, 11.967488, 19.643431], [3.012233, 4.143477, 11.951313], [3.024133, 4.14363, 15.019168], [3.018192, 4.127476, 18.09692], [-0.009479, 8.049969, 11.928356], [-0.011925, 8.022356, 15.019168], [-0.006694, 8.033873, 18.103283], [-0.002044, 8.044457, -0.02149], [1.302267, 1.774992, 10.386969], [1.314215, 1.807105, 13.469496], [1.319384, 1.822645, 16.562658], [1.295571, 1.795165, 19.669677], [1.601392, 10.194291, 13.462479], [1.597009, 10.188692, 16.562658], [1.599259, 10.218114, 19.662184], [4.341482, 0.980995, 11.917153], [4.357974, 1.011979, 15.019168], [4.352092, 1.002708, 18.117542], [-1.439776, 10.96111, 11.918827], [-1.42324, 10.978329, 15.019168], [-1.423344, 10.974225, 18.098567], [-1.434777, 10.974244, -0.002317], [0.063186, 5.081392, 10.420294], [0.060225, 5.053275, 13.479614], [0.061855, 5.051211, 16.562658], [0.057871, 5.044623, 19.625404], [3.006252, 7.2981, 13.485836], [3.004398, 7.287177, 16.562658], [3.003629, 7.294093, 19.626364]]}}, "run_times": ["r²SCAN relaxation of a strained layer in the DFT code, 2 runs (20 atoms): 43 to 73 s each on 16 vCPUs (AMD EPYC, Intel Xeon).", "r²SCAN bands and permittivity of a strained layer in the DFT code, 2 runs (20 atoms): 82 to 154 s each on 16 vCPUs (AMD EPYC, Intel Xeon).", "r²SCAN, HSE06, dielectric-dependent hybrid and spin–orbit levels of a strained layer in the DFT code, 2 runs (20 atoms): 68 to 131 s each on 16 vCPUs (AMD EPYC, Intel Xeon).", "r²SCAN relaxation of the superlattice (140 atoms): 320 s on 16 vCPUs (Intel Xeon)."]}